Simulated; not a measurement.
{"formula": "Cs2CeGe3O9", "space_group": "P6_3/m", "property": "electric field gradients and quadrupole couplings", "method": {"name": "r²SCAN", "program": "dft", "known_error": "In our tests on 74 crystals, 83 quadrupole couplings of various elements lay typically 10% from the measured ones, and within 25% four times in five, though small ones can be far off."}, "notes": ["The gradients are for atoms at rest. Vzz is the tensor's principal value of largest size. A coupling is the size of eQVzz/h, for the isotope's tabulated quadrupole moment Q (Stone, IAEA, INDC(NDS)-0833, 2021). A site's number counts its element's sites in the structure's order.", "Spin–orbit coupling is left out, which can move the gradients at and beside Ce. In our tests it moved some heavy elements' by next to nothing, and Bi's in Bi₂Se₃ by over half.", "The remaining notes are on the crystal's structure and ground state.", "The gap in r²SCAN is typically 20 to 30% too narrow, by our tests."], "caution": "Some of these results are doubtful; see the notes after them.", "values": {"sites": {"Cs": {"Vzz_1e21_V_per_m2": 10.1, "asymmetry": 0.0, "isotope": "133Cs", "quadrupole_coupling_size_MHz": 0.836, "highest_NQR_line_MHz": 0.179}, "Ce": {"Vzz_1e21_V_per_m2": -5.54, "asymmetry": 0.0}, "Ge": {"Vzz_1e21_V_per_m2": -8.24, "asymmetry": 0.92, "isotope": "73Ge", "quadrupole_coupling_size_MHz": 39.1, "highest_NQR_line_MHz": 6.04}, "O1": {"Vzz_1e21_V_per_m2": 11.0, "asymmetry": 0.59, "Vzz_axis": "at right angles to c", "isotope": "17O", "quadrupole_coupling_size_MHz": 6.81, "highest_NQR_line_MHz": 1.93}, "O2": {"Vzz_1e21_V_per_m2": 9.14, "asymmetry": 0.05, "Vzz_axis": "towards a neighbouring Ge", "isotope": "17O", "quadrupole_coupling_size_MHz": 5.66, "highest_NQR_line_MHz": 1.7}}}, "structure": {"cell": {"a": 7.529, "c": 11.065}, "sites": [["Cs", "4f", "1/3", "2/3", 0.0593], ["Ce", "2b", 0, 0, 0], ["Ge", "6h", 0.3872, 0.1368, 0.25], ["O", "6h", 0.4901, 0.4062, 0.25], ["O", "12i", 0.0334, 0.7747, 0.6163]], "relaxed_in": "r²SCAN", "starting_structure": "a guess, made by putting other elements into another crystal's structure, and relaxing or resizing it with learned potentials"}, "ground_state": {"method": "r²SCAN", "program": "dft", "energy_above_hull_meV_per_atom": 0, "magnetic_order": "none"}, "notes_on_the_results": {"notes": ["By Löwdin's projections, O1's p orbital along the axis of Vzz holds 1.50 electrons, and the two across it 1.78 each on average; O2's p orbital along the axis of Vzz holds 1.51 electrons, and the two across it 1.73 each on average. These counts move charge from anions to cations, so they compare only between sites with like neighbours, and to about 0.03 electron. In our tests such counts followed large changes of a gradient, but not always those of about 10%.", "Where the asymmetry is near 1, Vzz's sign and axis say little."]}, "run_times": {"this_property": ["r²SCAN single point with electric field gradients (30 atoms, 100 k-points): 19 s on 16 vCPUs (Intel Xeon).", "r²SCAN single point (30 atoms, 100 k-points): 20 s on 16 vCPUs (Intel Xeon).", "Together these used 10 vCPU-minutes."]}}